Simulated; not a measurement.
{"material": "amorphous W₇₅Zr₂₅", "nominal_atomic_percent": {"W": 75.0, "Zr": 25.0}, "how_its_cells_were_made": "The learned potential PET-MAD-S 1.6 cooled 6 melts of about 100 atoms (starting temperature 3000 to 3500 K) at 23 to 220 K/ps, with its pressure corrected to DFT's, to 45% of their starting temperature, and then to 300 K in a few ps. VASP, in r²SCAN at one k-point, without spin, then relaxed each glass's atoms and volume at 0 K. So fast a quench leaves more disorder than a real glass has, and the composition may really crystallise or unmix.", "cell": "Number 6 of 6. One cell's values scatter about the glass's.", "atoms_in_the_cell": {"W": 75, "Zr": 25}, "structure": {"method": "A learned potential's quench, relaxed in r²SCAN by VASP.", "cubic_cell_side_angstrom": 12.166, "positions_angstrom": {"W": [[9.27, 3.38, 5.88], [7.51, 8.16, 11.3], [11.53, 4.35, 10.48], [7.92, 10.84, 10.83], [1.79, 2.98, 9.92], [9.66, 3.64, 8.75], [11.8, 6.87, 4.2], [5.86, 0.91, 1.82], [2.91, 3.64, 7.52], [8.39, 9.66, 1.28], [3.2, 9.95, 11.01], [7.01, 6.83, 5.78], [12.05, 3.01, 7.26], [8.88, 11.74, 3.29], [3.53, 8.8, 1.65], [8.07, 0.51, 0.74], [1.65, 4.54, 0.14], [7.2, 2.61, 7.59], [11.86, 6.67, 11.61], [3.13, 9.18, 6.33], [5.82, 10.19, 0.41], [1.67, 4.78, 3.09], [2.38, 7.09, 11.56], [11.09, 5.43, 6.69], [11.28, 9.54, 7.98], [2.44, 0.36, 10.59], [9.79, 11.41, 9.03], [0.17, 11.36, 10.05], [11.94, 0.02, 6.96], [9.77, 10.99, 6.08], [3.15, 10.34, 3.96], [10.6, 10.9, 1.5], [6.3, 6.77, 9.43], [5.65, 8.75, 7.25], [2.46, 11.91, 5.94], [9.07, 6.08, 10.56], [5.1, 11.06, 5.57], [10.42, 9.57, 3.92], [10.07, 7.86, 6.04], [1.64, 10.34, 8.18], [1.93, 1.16, 8.02], [9.2, 5.55, 4.55], [6.28, 2.66, 12.01], [3.91, 6.21, 1.76], [0.89, 9.3, 0.15], [1.35, 5.08, 5.79], [2.26, 7.35, 4.26], [6.22, 7.98, 1.61], [6.76, 3.82, 5.23], [5.9, 10.67, 3.07], [5.78, 9.58, 9.78], [7.06, 4.12, 9.84], [1.69, 2.31, 5.42], [0.16, 2.22, 11.85], [3.41, 2.2, 0.03], [0.8, 8.48, 9.87], [7.46, 9.84, 5.52], [4.83, 7.68, 11.51], [4.67, 1.8, 6.5], [11.49, 3.8, 4.36], [8.03, 1.46, 10.01], [10.85, 6.93, 8.85], [4.49, 3.66, 1.79], [10.52, 1.35, 4.87], [9.45, 1.25, 7.41], [10.89, 8.09, 1.72], [0.44, 9.67, 5.52], [0.68, 11.98, 0.56], [3.37, 6.55, 6.84], [10.31, 0.29, 11.51], [3.42, 8.14, 9.0], [8.92, 6.73, 0.95], [11.21, 1.68, 9.46], [1.2, 6.93, 1.78], [0.84, 7.62, 7.04]], "Zr": [[6.58, 5.51, 3.01], [8.24, 8.03, 3.54], [8.38, 5.67, 7.59], [1.39, 5.63, 9.0], [9.23, 3.27, 11.86], [8.16, 2.92, 2.79], [5.41, 4.87, 7.54], [10.68, 1.66, 1.95], [4.74, 2.17, 9.28], [4.12, 4.86, 10.65], [4.12, 11.29, 8.3], [3.31, 11.61, 1.36], [6.62, 5.43, 0.12], [10.3, 9.1, 10.97], [8.41, 8.79, 8.37], [0.88, 9.54, 2.74], [7.03, 11.66, 7.96], [5.38, 0.11, 11.07], [0.32, 12.01, 3.88], [4.08, 1.35, 3.86], [11.13, 4.88, 1.72], [5.04, 8.06, 4.31], [4.04, 4.61, 4.69], [7.25, 0.86, 5.1], [1.47, 2.26, 2.3]]}}, "density": {"method": "The volume that VASP's r²SCAN gave after the learned potential's quench.", "known_error": "Against 31 measured amorphous metals it was 3% high on average, and its root-mean-square error in a change was 9%.", "g_per_cm3": 14.8}, "resistivity": {"method": "Calculated by the Kubo–Greenwood formula, in r²SCAN without spin, by our plane-wave PAW DFT code, at 500 eV on a shifted 3×3×3 mesh. The formula's delta function is broadened to a half-width of 0.1 eV at 1/e of its height. The conductivity is averaged over the axes. The structure is VASP's relaxed one, with no thermal motion, so the temperature enters only by the Fermi function. Spin–orbit coupling, localisation beyond the cell, and a real sample's impurities, voids and surfaces are left out.", "known_error": "It narrowly missed our bar on 93 measured amorphous metals with under 40% of Mn, Fe and Co. It was about 10% low on average, and the root-mean-square error of the logarithm was 26% (32% among films), against 53% for one constant. By a split made afterwards, the 71 that are based on transition metals give 21% against 28%, with 83% of clearly different pairs in the right order, where our bar is 85%. All ten that measure over 300 µΩ cm came out at 0.4 to 0.7 of that. Only one of the 93 held nitrogen, and none was a boride or phosphide of an early transition metal.", "cautions": ["Some of these results are doubtful; see the notes after them."], "at_300_k_microohm_cm": 148.0, "at_other_broadenings_microohm_cm": {"0.05 eV": 151.0, "0.2 eV": 141.0, "0.4 eV": 137.0}, "notes_on_the_results": {"cautions": ["In this cell, Bragg reflections are stronger than in most of our glasses, and such partial order can lower the resistivity.", "In this cell, the program found no broadening at which the conductivity is level at 300 K.", "Among the checked alloys that were calculated at 100 to 200 µΩ cm, one constant did as well as this method (22%), so a small difference from another such alloy may not be real."]}}, "density_of_states": {"method": "Our sums over the same levels, in r²SCAN without spin, by our plane-wave PAW DFT code, each broadened by exp(−x²/s²) with s = 0.15 eV, and counting both spins.", "known_error": "It wasn't checked against measurements. A measured Sommerfeld coefficient is larger than the bare one, by the electrons' coupling to vibrations and spins.", "at_the_fermi_level_per_ev_and_atom": 0.76}, "run_times": ["r²SCAN ground state and Kubo–Greenwood sums in our DFT code (100 atoms): 359 s on 16 vCPUs (AMD EPYC)."]}